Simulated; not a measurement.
{"formula": "IrVTe4", "space_group": "Cm", "property": "electric field gradients and quadrupole couplings", "method": {"name": "r²SCAN+rVV10", "program": "dft", "known_error": "These runs use the DFT code's usual PAW data, as the ground state did."}, "notes": ["The gradients are for atoms at rest. Vzz is the tensor's principal value of largest size. A coupling is the size of eQVzz/h, for the isotope's tabulated quadrupole moment Q (Stone, IAEA, INDC(NDS)-0833, 2021). A site's number counts its element's sites in the structure's order.", "Spin–orbit coupling is left out, which can move the gradients at and beside Ir and Te. In our tests it moved some heavy elements' by next to nothing, and Bi's in Bi₂Se₃ by over half.", "At V, Te1, Te2, Te3 and Te4, a coarser mesh of k-points may change the gradient by up to a quarter, or by 0.04 × 10²¹ V/m² where it is small.", "The gradients are those of the magnetic state, whose order, uneven filling of the orbitals or slight distortion can give a site a gradient or an asymmetry that the structure's symmetry forbids. Where it makes a site's atoms differ, the largest is given. An NQR line leaves out the hyperfine field of that order, which would split it.", "The remaining notes are on the crystal's structure and ground state.", "r²SCAN+rVV10 can give a metal moments that are too large, or that the real one lacks, and can choose the wrong order."], "values": {"sites": {"Ir": {"Vzz_1e21_V_per_m2": 5.82, "asymmetry": 0.2, "Vzz_axis": "at 30° to its shortest bond (to Te)", "isotope": "191Ir", "quadrupole_coupling_size_MHz": 115, "highest_NQR_line_MHz": 57.8}, "V": {"Vzz_1e21_V_per_m2": 2.09, "asymmetry": 0.58, "isotope": "51V", "quadrupole_coupling_size_MHz": 2.62, "highest_NQR_line_MHz": 0.543}, "Te1": {"Vzz_1e21_V_per_m2": 30.7, "asymmetry": 0.24}, "Te2": {"Vzz_1e21_V_per_m2": -20.6, "asymmetry": 0.62}, "Te3": {"Vzz_1e21_V_per_m2": -30.2, "asymmetry": 0.25}, "Te4": {"Vzz_1e21_V_per_m2": 29.9, "asymmetry": 0.03}}}, "structure": {"cell": {"a": 13.589, "b": 3.854, "c": 6.26, "beta": 112.44}, "sites": [["Ir", "2a", 0, 0, 0], ["V", "2a", 0.4869, 0, 0.5936], ["Te", "2a", 0.0985, 0, 0.4654], ["Te", "2a", 0.3926, 0, 0.111], ["Te", "2a", 0.6373, 0, 0.9942], ["Te", "2a", 0.8488, 0, 0.5805]], "relaxed_in": "r²SCAN+rVV10", "starting_structure": "a calculated one from the Alexandria database"}, "ground_state": {"method": "r²SCAN+rVV10", "program": "dft", "energy_above_hull_meV_per_atom": 64, "magnetic_order": "antiferromagnetic"}, "notes_on_the_results": {"notes": ["By Löwdin's projections in the DFT code, Ir's d orbitals hold 8.09 electrons, and dxy + dx²−y² − (dxz + dyz)/2 − dz² is +0.06, with z along the axis of Vzz. These counts move charge from anions to cations, so they compare only between sites with like neighbours, and to about 0.03 electron. A positive imbalance makes Vzz more positive, but uneven p orbitals, which aren't counted, often outweigh it.", "The gradient at Ir is less sure than the known error says.", "The remaining notes are on the crystal's structure and ground state.", "Another structure of this formula, one built by analogy with a form of TaIrTe₄, in space group Pmn2_1, lies 16 meV per atom below the crystal."]}, "run_times": {"this_property": ["r²SCAN+rVV10 single point with electric field gradients (12 atoms, 640 k-points, spin-polarised): 3.4 min on 16 vCPUs (Intel Xeon).", "r²SCAN+rVV10 single point with electric field gradients on a coarser k-mesh as a check (12 atoms, 288 k-points, spin-polarised): 45 s on 16 vCPUs (Intel Xeon).", "r²SCAN+rVV10 single point (12 atoms, 288 k-points, spin-polarised): 85 s on 16 vCPUs (AMD EPYC).", "Together these used 90 vCPU-minutes."]}}